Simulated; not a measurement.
{"formula": "Ba2Ag4ZnIn3", "space_group": "P-4m2", "property": "optical response and colour of a metal", "method": {"name": "r²SCAN", "program": "dft", "known_error": "In our tests on 21 metals, its reflectance near 633 nm missed the measured one by 4 percentage points in the median, but by 19 to 28 in copper, TiN and AuAl₂, and in an earlier test by 38 in VN."}, "notes": ["The spectrum is that of independent particles, without local fields or spin–orbit coupling. The free electrons' damping isn't calculated, but taken as 0.1 eV. The transitions between bands are smeared by 0.1 eV, and their lifetimes, which would smooth peaks and dips, are left out.", "A reflectance is a flat surface's at normal incidence, and the colour is that of its mirror reflection in daylight. They and ε are means over polarisations. The film is free-standing and has that mean ε, and the sunlight is AM1.5G. The sphere is far smaller than the wavelength, and a value for a range is a mean over photon energy.", "r²SCAN puts the filled d bands of Ag too high, so any transitions from them begin too low, in a true metal by some tenths of an eV.", "The lowest plasmon is taken as the first energy at which ε₁ rises through zero with an ε₂ under 2, or under 5 if that zero is sharp. The strongest peak of energy loss can lie far higher. Over 8 eV ε₁ often grazes zero, so the plasmon can be many eV wide, and another zero could have counted. Its energy hasn't been tested against measurement."], "structure": {"cell": {"a": 4.927, "c": 10.821}, "sites": [["Ba", "2g", 0, 0.5, 0.2519], ["Ag", "1a", 0, 0, 0], ["Ag", "1b", 0.5, 0.5, 0], ["Ag", "2g", 0, 0.5, 0.6183], ["Zn", "1c", 0.5, 0.5, 0.5], ["In", "1d", 0, 0, 0.5], ["In", "2g", 0, 0.5, 0.8765]], "relaxed_in": "r²SCAN", "starting_structure": "a calculated one from the Alexandria database"}, "values": {"unscreened_plasma_energy_of_free_electrons_eV": 4.21, "least_unscreened_plasma_energy_over_polarisations_eV": 3.77, "polarisation_of_plasmon_and_onset": "across c", "lowest_plasmon_eV": 8.97, "interband_onset_eV": null, "reflectance_percent": {"450 nm": 62, "550 nm": 70, "633 nm": 67, "650 nm": 68}, "permittivity_at_633_nm": {"ε1": -11, "ε2": 14}, "interband_ε2": {"0.5 eV": 57, "0.75 eV": 41, "1 eV": 34, "1.25 eV": 31, "1.5 eV": 26, "2 eV": 14, "3 eV": 4.8, "5 eV": 4.8}, "plasmonic_quality_−ε1/ε2_at_633_nm": 0.76, "colour_CIELAB": {"L*": 86, "a*": -4, "b*": 5, "C*": 7}, "sunlight_absorbed_by_an_opaque_piece_percent": 32, "daylight_through_a_10_nm_film_percent": 33, "width_of_hyperbolic_range_eV": 0.0, "absorption_of_a_small_sphere_in_water_um2_per_um3": {"400 to 700 nm": 31, "700 to 1350 nm": 4.5}, "mean_interband_ε2_from_800_to_2500_nm": 36}, "ground_state": {"method": "r²SCAN", "program": "dft", "energy_above_hull_meV_per_atom": 64, "magnetic_order": "none"}, "notes_on_the_results": {"notes": ["The free electrons' plasma energy is 4.21 eV (4.4 across c and 3.8 along c). The plasmon is given for light polarised across c, where the crystal conducts best. With the transitions between bands, the lowest plasmon lies at 8.97 eV, where that polarisation's ε₁ rises through zero and ε₂, with the free electrons' part, is 1.2.", "For light polarised across c, the ε₂ of the transitions between bands is already over 1 at 0.3 eV, the lowest energy that is looked at, so no onset is given. A clear window, in which it stays under 1 just above the plasmon, is looked for only where the plasmon lies under 5 eV.", "The absorption of a small sphere of it in water has no strong, clear peak between 0.5 and 5 eV, but rises to 87 μm² per μm³ by 5 eV. The sphere's plasmon needs ε₁ near −3.5 and a small ε₂.", "From 3.37 eV to 3.65 eV, ε₁ is negative for one polarisation and positive for another. But to count as hyperbolic it has to be larger in size than ε₂ in both, and no such range is 0.05 eV wide. Within that stretch it comes nearest at 3.48 eV, where ε is −2.3 + 4.4i across c and 0.32 + 5.2i along c."]}, "run_times": {"this_property": ["r²SCAN single point with independent-particle optics (10 atoms, 256 k-points, 128-point k-mesh for the optics, 160 bands, k·p interpolation between the k-points): 86 s on 4 vCPUs (AMD EPYC)."]}}